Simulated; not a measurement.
{"formula": "GdDyCu2O4", "space_group": "P-3m1", "property": "refractive index and optical absorption", "method": {"name": "r²SCAN by independent particles, moved to HSE06's gap, without excitons, local fields, phonons or spin–orbit coupling", "program": "our DFT code", "known_error": "We have no test on magnets or with 4f electrons held in the core, and in our tests on 54 other crystals with direct gaps over 1.2 eV, it missed the refractive index measured below the gap by 3% on average."}, "notes": ["In a magnet one shift for all transitions is crude, and those within an ion's own shell, which colour many such crystals, are missing. The 4f electrons of Dy are held in the core, so every transition from or to them is missing, and the real crystal can absorb light below these onsets. r²SCAN misplaces the f levels of Gd, so the transitions from or to them are unreliable.", "Spin–orbit coupling, which is left out, may lower the onsets.", "The onsets share the error of HSE06's gap. In our tests on 80 compounds of Cu or Ag, HSE06 missed the measured gap by 0.35 eV on average, and was usually too narrow.", "The remaining notes are on the crystal's structure and ground state.", "Dy is calculated as trivalent, with its 4f electrons held in the core, so their moment and levels are left out. Its PAW file is pslibrary's, regenerated with an added f projector that was set by agreement with VASP.", "r²SCAN binds monovalent Cu in oxides too weakly against divalent Cu and the metal, by about 0.1 eV for each Cu atom in our test against measurement. So it makes Cu₂O unstable against CuO and Cu, though the real one is stable.", "The gap in r²SCAN is usually too narrow, but the 4f levels that are left out, above all Pr's and Tb's, can really lie inside a wide gap, and make the real one narrower still.", "r²SCAN can choose the wrong magnetic order, or give one to a crystal that really has none."], "structure": {"cell": {"a": 3.57, "c": 11.332}, "sites": [["Gd", "1a", 0, 0, 0], ["Dy", "1b", 0, 0, 0.5], ["Cu", "2d", "1/3", "2/3", 0.252], ["O", "2d", "1/3", "2/3", 0.0927], ["O", "2d", "1/3", "2/3", 0.4113]], "relaxed_in": "r²SCAN", "starting_structure": "a calculated one from the Open Quantum Materials Database"}, "values": {"refractive_index_at_long_wavelengths": 2.08, "electronic_permittivity": 4.33, "refractive_index_at_589_nm": 2.17, "refractive_index_at_589_nm_by_polarisation": {"across c": 2.23, "along c": 2.05}, "birefringence_at_long_wavelengths": 0.14, "birefringence_at_589_nm": 0.18, "abbe_number": 16, "onset_of_direct_absorption_at_1_per_μm_eV": 4.03, "onset_above_band_gap_eV": 0.11, "onset_of_direct_absorption_at_10_per_μm_eV": 4.07, "direct_absorption_at_589_nm_per_μm": 0, "efficiency_of_an_ideal_solar_cell_0.5_μm_thick_by_direct_absorption_percent": 0.0}, "ground_state": {"method": "r²SCAN", "program": "our DFT code", "energy_above_hull_meV_per_atom": 25, "magnetic_order_without_the_4f_moments_of_Dy": "antiferromagnetic"}, "notes_on_the_results": {"notes": ["Every transition is moved up by 1.02 eV, which makes the least direct gap 4.03 eV, as in HSE06. The band gap in HSE06 is 3.92 eV, and without phonons nothing is absorbed between the two.", "The transition across r²SCAN's least direct gap is allowed: its Kane energy 2|p|²/m is 2.44 eV, as a mean over polarisations (3.7 across c and 0.00 along c). That is summed over the 3 transitions within about 0.03 eV of the lowest.", "The polarisations' onsets lie close together: their spread, from where one reaches 1 per μm to where all do, is 0.06 eV.", "Up to 11 eV, the mean ε₂, smoothed by 0.1 eV, has peaks of 6.4 at 4.8 eV, 2.7 at 6.1 eV, 3.3 at 7.4 eV and 4.3 at 8.9 eV."]}, "run_times": {"this_property": ["Our DFT code, HSE06 single point with band energies (32 atoms, 18 k-points, bands at 8 k-points, spin-polarised): 14 min on 32 vCPUs (Intel Xeon).", "Our DFT code, r²SCAN single point with independent-particle optics (32 atoms, 144 k-points, 353 bands, k·p interpolation between the k-points, spin-polarised): 7.2 min on 16 vCPUs (Intel Xeon).", "Our DFT code, r²SCAN single point with independent-particle optics (32 atoms, 144 k-points, 1 k-point for the optics, 121 empty bands, spin-polarised): 2.2 min on 16 vCPUs (Intel Xeon).", "Together these used 9.9 vCPU-hours."]}}